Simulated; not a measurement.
{"formula": "(N2H5)4(P4O12)", "space_group": "P-1", "property": "spin–orbit splittings at the band edges", "method": {"name": "r²SCAN with spin–orbit coupling", "program": "dft", "known_error": "In our tests on 11 semiconductors with no atom heavier than tellurium, r²SCAN's split-off energies were typically 5% under the measured ones (in Carrier and Wei, arXiv:cond-mat/0403409), while its gaps are usually too narrow, and its spin splittings have had only one test against measurement (Sakano et al., arXiv:1205.3005)."}, "notes": ["The bands, and so the gap, were made self-consistent with spin–orbit coupling, with no atom moved.", "The crystal has an inversion, which with time reversal keeps every level twofold, so no band's spins are split.", "Coordinates of k are in the reciprocal axes of the conventional cell.", "The remaining notes are on the crystal's structure and ground state.", "In a crystal of molecules, the gap in r²SCAN+rVV10 was typically 35 to 45% narrower than by G₀W₀ in our tests."], "caution": "The crystal's structure or ground state is in some doubt; see the notes after the results.", "values": {"r²SCAN_gap_without_the_coupling_eV": 5.76, "r²SCAN_gap_with_the_coupling_eV": 5.76, "valence_top_at": "zone-boundary point k = (0.5, 0.5, 0.5)", "conduction_bottom_at": "Γ", "valence_spin_splitting_meV": 0, "valence_spin_splitting_coefficient_α_eV_Å": 0, "conduction_spin_splitting_meV": 0, "conduction_spin_splitting_coefficient_α_eV_Å": 0}, "structure": {"cell": {"a": 7.277, "b": 7.59, "c": 8.393, "alpha": 68.24, "beta": 65.54, "gamma": 84.46}, "sites": [["P", "2i", 0.1686, 0.1272, 0.2357], ["P", "2i", 0.2166, 0.7741, 0.5146], ["O", "2i", 0.0243, 0.2383, 0.3693], ["O", "2i", 0.0435, 0.0103, 0.2045], ["O", "2i", 0.253, 0.6457, 0.4081], ["O", "2i", 0.2714, 0.9926, 0.3726], ["O", "2i", 0.3305, 0.2682, 0.0764], ["O", "2i", 0.3258, 0.7471, 0.6372], ["N", "2i", 0.1483, 0.6414, 0.1041], ["N", "2i", 0.2677, 0.2633, 0.5906], ["N", "2i", 0.2756, 0.8058, 0.9551], ["N", "2i", 0.2888, 0.2355, 0.7622], ["H", "2i", 0.1512, 0.1674, 0.6294], ["H", "2i", 0.17, 0.6311, 0.2202], ["H", "2i", 0.1612, 0.2858, 0.8398], ["H", "2i", 0.2121, 0.527, 0.0704], ["H", "2i", 0.2157, 0.927, 0.9773], ["H", "2i", 0.2396, 0.4026, 0.5243], ["H", "2i", 0.2778, 0.8092, 0.8295], ["H", "2i", 0.4027, 0.2334, 0.4988], ["H", "2i", 0.4094, 0.3214, 0.7276], ["H", "2i", 0.4236, 0.7978, 0.9445]], "relaxed_in": "r²SCAN+rVV10", "starting_structure": "a measured one from the Crystallography Open Database"}, "ground_state": {"method": "r²SCAN+rVV10", "program": "dft", "energy_above_hull_meV_per_atom": 130, "magnetic_order": "none"}, "notes_on_the_results": {"notes": ["Without the coupling, neither edge is a threefold level that lies clear of the other bands, so no split-off energy is given.", "The remaining notes are on the crystal's structure and ground state.", "Learned potentials relaxed some other structures of this formula and put them higher, and DFT didn't calculate them, so one may still be lower."]}, "run_times": {"this_property": ["r²SCAN single point, 2 runs (44 atoms): 7 s (36 k-points) and 18 s (100 k-points) on 16 vCPUs (AMD EPYC).", "r²SCAN single point with band energies, 3 runs (44 atoms, 36 k-points): from 9 s (bands at 44 k-points) to 17 s (bands at 125 k-points) on 16 vCPUs, summing to 36 s.", "r²SCAN+SOC single point with band energies (44 atoms, 36 k-points, with a search for the band edges over many further k-points): 21 s on 16 vCPUs (AMD EPYC).", "Together these used 22 vCPU-minutes."]}}